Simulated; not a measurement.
{"material": "amorphous SiO₂/largely crystalline HfO₂ with an oxide layer of 50% Mg and 50% Sr, at 10.9×10¹⁴ cations/cm²", "family": "thinner and thicker dipole layers between amorphous silica and largely crystalline hafnia", "design": {"dopant": "Mg", "codopant": "Sr", "share": 50, "cations": 12}, "added_cations_1e14_per_cm2": {"Mg": 5.44, "Sr": 5.44}, "method": "Learned potentials made this structure. NEP89 quenched the two films, and PET-MAD relaxed them, and then, with every mass set to 25 u, melted the middle of the stack at 5000 K, held it at 3200 K for 4.5 ps, cooled it to 1400 K in 9 ps and then to 100 K, and relaxed it. r²SCAN at 500 eV (PAW, Γ point, dipole correction) then relaxed it for up to 12 steps, towards 0.12 eV/Å. Atoms tagged 0 stayed where the potentials put them, and those tagged 2 moved as one body. The undoped stacks' and crystalline oxides' values were calculated beforehand in the DFT code, with the same PAW files. A threshold shift is the vacuum step of a blank, which is the same stack with a layer of HfO₂, less this stack's. The blank's layer has as many cations as this one. What HSE06 adds to the blank is taken from a blank with eight. No cell was tested for whether bonds still join the silica to the hafnia.", "check_against_measurements": "At this dose the method failed its check. With La, Al and Y, mean shifts from the blank were 0.37 V off, where predicting no shift gives 0.29, though the three came out in the measured order. From the stack with no layer, which wasn't the check's zero, they were 0.20 V off. The measured values were interpolated or scaled from other doses, and the other elements and quantities are unchecked at this one. Measured with Mg alone, in other stacks: −0.2 V (Ritzenthaler et al., ICICDT 2015) and −0.5 V (Sato et al., VLSI Symposium 2008), both at unknown doses. Measured with Sr alone, in other stacks: the most negative of five caps of unknown dose (Kirsch et al., Applied Physics Letters, 2008), whose shifts were 0.25 to 0.6 V in size (Sivasubramani et al., VLSI Symposium 2007).", "limits": "There is no silicon channel, gate metal or fixed charge, and the layer was put at the interface by hand. The potentials have no explicit long-range electrostatics. PET-MAD's energies favour large dipoles more than r²SCAN's do, so it probably exaggerates differences between layers. The slab's free faces can set its gap. The melt's height is fixed by an assumed volume for each oxide, which the added thickness mostly repeats.", "note": "This is one small glass. Its step scatters from glass to glass by 0.6 to 1.2 V, depending on the layer, so only the mean of many is a prediction. A state's shares are as the DFT code divides it among the atoms, and another division would give other shares.", "zero_of_the_shifts": "The blank only adds HfO₂ to HfO₂, which should shift nothing, yet its vacuum step lies 0.41 ± 0.05 V from that of the stack with no layer, for an unknown cause. So the zero of these shifts is unsure by about that much, and those from the blank were mostly more negative than the measured ones.", "threshold_shift_of_all_cells_V": {"mean": -1.234, "standard_error": 0.091, "cells": 128, "mean_from_the_stack_with_no_layer": -0.824}, "r2SCAN": {"vacuum_step_hafnia_less_silica_eV": 1.147, "slab_gap_eV": 2.603, "highest_filled_state_shares": {"O": 0.95, "Si": 0.01, "Hf": 0.03, "Mg": 0.0, "Sr": 0.01}, "lowest_empty_state_shares": {"O": 0.65, "Si": 0.22, "Hf": 0.0, "Mg": 0.12, "Sr": 0.01}, "threshold_shift_V": -3.031, "largest_force_left_eV_per_angstrom": 0.075, "dopants": {"Mg": {"effective_coordination_number": 3.74, "oxygen_bond_angstrom": 1.981, "share_of_its_oxygens_on_Si": 0.48, "share_of_its_oxygens_on_Hf": 0.57}, "Sr": {"effective_coordination_number": 5.48, "oxygen_bond_angstrom": 2.542, "share_of_its_oxygens_on_Si": 0.56, "share_of_its_oxygens_on_Hf": 0.59}}, "Si_O_Si_bridges": 39, "oxygens_on_one_Si": 18, "O_O_bonds": 0}, "structure_from_the_learned_potentials": {"cell_angstrom": [10.5, 10.5, 30.0], "elements": "O O O Si O O O Si Si Si O O O O Si O O O O O O O O O O Si Si O O O Si Si O Si O O Si O O O Si Si Si O Si O O Si O O O O O O O O Si O Si O O Si Si O Si O Si Si O Si O O O Hf O O Hf O O Hf O O O Hf O O Hf Hf Hf O O Hf Hf O O O Hf Hf O O O O O O O Hf O Hf Hf Hf O O O O O O O Hf O O Hf O O Hf O Hf O O O Hf Hf O Hf O O O O O O O O Hf Hf O Mg O O O O Mg Sr Sr O O O Mg O Mg Sr Mg Sr Sr O O Mg Sr O O", "tags": "100111011010110110000010100110101110001000001010011100100010110000110111221221111112122221112211212222122111121212221111221121111111212112222121111111111111111111111111", "positions_angstrom": [[6.38, 10.175, 11.955], [8.244, 7.063, 5.317], [1.873, 1.411, 7.136], [2.39, 9.922, 11.454], [2.533, 9.252, 15.43], [2.572, 6.396, 10.274], [1.326, 9.439, 7.405], [7.871, 6.214, 11.344], [9.682, 2.602, 9.745], [7.905, 9.722, 8.612], [3.847, 1.489, 15.488], [9.821, 8.393, 6.595], [9.351, 6.363, 11.968], [3.454, 0.138, 12.354], [4.308, 3.884, 6.525], [9.524, 1.583, 12.938], [5.763, 3.107, 10.076], [9.495, 9.501, 8.942], [7.973, 9.884, 5.401], [5.726, 4.216, 5.802], [7.394, 2.097, 5.669], [3.8, 10.243, 7.63], [7.966, 10.255, 14.0], [7.485, 3.846, 7.718], [7.626, 5.885, 9.693], [7.238, 3.66, 6.105], [0.405, 1.994, 6.885], [0.341, 2.45, 10.816], [6.965, 5.297, 12.28], [1.698, 5.361, 7.872], [3.374, 7.227, 11.454], [2.68, 9.256, 8.253], [3.26, 3.86, 10.697], [0.518, 1.659, 12.225], [8.324, 1.877, 10.184], [7.784, 0.582, 7.731], [1.443, 4.853, 6.341], [3.001, 4.612, 5.831], [5.848, 1.314, 13.83], [8.394, 4.509, 5.327], [8.338, 4.94, 8.576], [3.43, 1.327, 7.526], [1.965, 6.646, 8.811], [0.536, 7.417, 8.868], [6.158, 8.89, 11.003], [4.382, 4.26, 8.129], [9.401, 4.178, 9.513], [0.031, 8.687, 7.998], [7.431, 8.528, 7.574], [2.452, 9.775, 9.795], [4.286, 3.368, 13.476], [3.773, 6.139, 12.547], [0.649, 3.451, 6.248], [0.347, 5.81, 5.538], [6.705, 9.686, 9.653], [4.195, 2.248, 6.438], [9.213, 5.822, 5.853], [9.158, 5.789, 7.48], [4.89, 2.415, 14.65], [9.852, 1.128, 6.005], [1.433, 5.148, 13.857], [9.165, 0.862, 14.428], [8.248, 0.815, 6.177], [3.086, 7.684, 8.192], [8.273, 8.459, 6.158], [10.147, 2.132, 8.281], [8.323, 5.536, 16.876], [4.258, 3.372, 9.561], [3.798, 1.894, 8.998], [6.379, 10.289, 13.582], [1.609, 2.495, 13.007], [7.309, 7.817, 11.435], [9.193, 0.981, 22.407], [5.269, 9.818, 23.108], [4.073, 6.311, 15.838], [3.995, 2.675, 24.306], [5.468, 6.139, 22.796], [1.747, 0.118, 20.208], [9.598, 7.854, 22.083], [1.822, 4.303, 20.345], [1.347, 1.609, 17.665], [0.52, 4.564, 18.926], [9.11, 1.839, 19.178], [2.889, 7.701, 24.052], [5.259, 5.914, 20.767], [1.101, 4.351, 22.613], [5.362, 2.605, 22.765], [7.822, 0.939, 23.944], [0.431, 6.348, 22.595], [0.044, 9.471, 17.662], [7.048, 4.388, 19.68], [3.566, 0.845, 20.337], [2.648, 4.354, 23.915], [3.45, 9.656, 24.501], [8.919, 3.672, 22.077], [7.197, 7.024, 21.767], [0.03, 2.55, 22.872], [0.228, 0.492, 18.969], [6.068, 8.087, 23.597], [6.917, 5.926, 24.293], [3.855, 4.258, 22.27], [6.383, 4.324, 22.389], [3.154, 8.194, 18.69], [8.783, 9.46, 23.906], [1.194, 8.296, 23.143], [9.272, 3.848, 19.85], [3.379, 5.354, 19.347], [3.497, 8.013, 16.721], [7.352, 6.368, 19.872], [8.044, 7.56, 23.467], [9.673, 9.929, 20.439], [9.191, 2.608, 24.425], [4.984, 3.453, 17.967], [1.518, 2.684, 24.478], [1.619, 6.11, 24.357], [1.173, 0.692, 22.937], [8.46, 6.685, 18.068], [5.502, 9.521, 18.721], [5.86, 3.306, 15.504], [10.219, 7.861, 14.364], [10.28, 9.789, 22.344], [3.922, 7.728, 22.394], [3.009, 2.817, 19.611], [3.2, 2.312, 17.414], [6.206, 10.496, 24.683], [2.722, 4.182, 12.633], [5.841, 7.599, 19.164], [0.457, 2.784, 20.8], [5.117, 9.092, 16.821], [3.728, 7.164, 20.259], [4.978, 4.037, 19.861], [4.708, 9.647, 20.697], [7.955, 4.252, 23.791], [9.288, 5.799, 20.466], [6.486, 0.877, 22.379], [1.774, 6.423, 20.958], [5.227, 2.278, 20.725], [6.716, 2.691, 24.274], [9.347, 5.984, 23.803], [3.872, 0.879, 22.43], [4.074, 5.967, 24.315], [0.592, 8.862, 15.794], [2.748, 1.075, 24.076], [2.567, 3.89, 16.459], [2.225, 5.595, 15.617], [7.043, 0.113, 18.95], [6.84, 5.726, 16.256], [8.71, 1.908, 15.505], [4.724, 8.127, 10.945], [10.132, 5.996, 13.911], [9.69, 8.813, 12.355], [5.872, 6.662, 14.155], [2.256, 8.338, 11.929], [4.162, 0.661, 18.443], [0.896, 0.099, 11.788], [8.075, 0.667, 20.485], [9.435, 5.468, 15.676], [3.67, 10.308, 14.291], [7.168, 2.133, 17.422], [5.161, 4.802, 16.567], [0.243, 7.2, 18.897], [0.073, 3.342, 16.412], [1.495, 7.162, 16.614], [10.486, 0.03, 14.75], [6.895, 2.093, 8.958], [6.968, 2.924, 12.178], [8.633, 4.112, 17.702], [5.403, 9.174, 14.129]]}, "structure_after_r2SCAN": {"cell_angstrom": [10.5, 10.5, 30.0], "elements": "O O O Si O O O Si Si Si O O O O Si O O O O O O O O O O Si Si O O O Si Si O Si O O Si O O O Si Si Si O Si O O Si O O O O O O O O Si O Si O O Si Si O Si O Si Si O Si O O O Hf O O Hf O O Hf O O O Hf O O Hf Hf Hf O O Hf Hf O O O Hf Hf O O O O O O O Hf O Hf Hf Hf O O O O O O O Hf O O Hf O O Hf O Hf O O O Hf Hf O Hf O O O O O O O O Hf Hf O Mg O O O O Mg Sr Sr O O O Mg O Mg Sr Mg Sr Sr O O Mg Sr O O", "tags": "100111011010110110000010100110101110001000001010011100100010110000110111221221111112122221112211212222122111121212221111221121111111212112222121111111111111111111111111", "positions_angstrom": [[6.426, 10.164, 11.858], [8.244, 7.063, 5.317], [1.873, 1.411, 7.136], [2.448, 9.896, 11.439], [2.603, 9.064, 15.324], [2.578, 6.39, 10.263], [1.326, 9.439, 7.405], [7.874, 6.215, 11.3], [9.688, 2.599, 9.752], [7.905, 9.722, 8.612], [3.991, 1.312, 15.377], [9.821, 8.393, 6.595], [9.374, 6.283, 11.878], [3.544, 0.093, 12.308], [4.308, 3.884, 6.525], [9.609, 1.566, 12.924], [5.766, 3.118, 10.087], [9.495, 9.501, 8.942], [7.973, 9.884, 5.401], [5.726, 4.216, 5.802], [7.394, 2.097, 5.669], [3.8, 10.243, 7.63], [8.089, 10.11, 13.84], [7.485, 3.846, 7.718], [7.596, 5.876, 9.658], [7.238, 3.66, 6.105], [0.405, 1.994, 6.885], [0.369, 2.443, 10.797], [6.942, 5.348, 12.252], [1.698, 5.361, 7.872], [3.432, 7.187, 11.434], [2.68, 9.256, 8.253], [3.23, 3.867, 10.643], [0.587, 1.629, 12.191], [8.339, 1.864, 10.199], [7.784, 0.582, 7.731], [1.443, 4.853, 6.341], [3.001, 4.612, 5.831], [6.014, 1.23, 13.762], [8.394, 4.509, 5.327], [8.338, 4.94, 8.576], [3.43, 1.327, 7.526], [1.965, 6.646, 8.811], [0.536, 7.417, 8.868], [6.183, 8.868, 10.948], [4.382, 4.26, 8.129], [9.394, 4.172, 9.513], [0.031, 8.687, 7.998], [7.431, 8.528, 7.574], [2.473, 9.76, 9.785], [4.411, 3.231, 13.375], [3.86, 6.087, 12.495], [0.649, 3.451, 6.248], [0.347, 5.81, 5.538], [6.658, 9.699, 9.585], [4.195, 2.248, 6.438], [9.213, 5.822, 5.853], [9.158, 5.789, 7.48], [5.003, 2.282, 14.568], [9.852, 1.128, 6.005], [1.525, 5.071, 13.761], [9.276, 0.697, 14.339], [8.248, 0.815, 6.177], [3.086, 7.684, 8.192], [8.273, 8.459, 6.158], [10.147, 2.132, 8.281], [8.428, 5.306, 16.76], [4.268, 3.372, 9.556], [3.798, 1.894, 8.998], [6.493, 10.209, 13.479], [1.714, 2.43, 12.951], [7.385, 7.834, 11.328], [9.307, 0.66, 22.246], [5.383, 9.497, 22.947], [4.117, 6.076, 15.756], [4.109, 2.354, 24.144], [5.582, 5.818, 22.634], [1.888, -0.163, 20.044], [9.714, 7.537, 21.909], [1.934, 4.005, 20.191], [1.45, 1.362, 17.531], [0.634, 4.272, 18.782], [9.177, 1.572, 19.045], [3.002, 7.38, 23.891], [5.37, 5.626, 20.608], [1.215, 4.03, 22.451], [5.476, 2.284, 22.604], [7.936, 0.618, 23.782], [0.545, 6.027, 22.434], [0.123, 9.296, 17.523], [7.156, 4.09, 19.547], [3.714, 0.526, 20.176], [2.762, 4.033, 23.754], [3.563, 9.335, 24.339], [9.038, 3.358, 21.906], [7.31, 6.707, 21.601], [0.144, 2.229, 22.711], [0.342, 0.283, 18.872], [6.182, 7.766, 23.436], [7.031, 5.605, 24.131], [3.969, 3.938, 22.108], [6.497, 4.003, 22.227], [3.232, 7.925, 18.568], [8.896, 9.139, 23.744], [1.308, 7.975, 22.981], [9.377, 3.564, 19.736], [3.492, 5.054, 19.19], [3.53, 7.783, 16.613], [7.447, 6.076, 19.719], [8.158, 7.239, 23.306], [9.8, 9.625, 20.269], [9.305, 2.288, 24.264], [5.081, 3.193, 17.845], [1.632, 2.363, 24.316], [1.733, 5.789, 24.195], [1.286, 0.372, 22.776], [8.604, 6.455, 17.935], [5.624, 9.21, 18.535], [5.988, 3.184, 15.388], [10.204, 7.7, 14.296], [10.394, 9.468, 22.182], [4.036, 7.408, 22.232], [3.132, 2.515, 19.474], [3.3, 2.066, 17.318], [6.32, 10.175, 24.522], [2.834, 4.116, 12.615], [5.946, 7.29, 18.982], [0.58, 2.451, 20.622], [5.224, 8.738, 16.629], [3.832, 6.861, 20.114], [5.091, 3.744, 19.756], [4.832, 9.326, 20.508], [8.069, 3.931, 23.629], [9.394, 5.507, 20.304], [6.6, 0.556, 22.217], [1.888, 6.118, 20.8], [5.359, 1.957, 20.554], [6.83, 2.37, 24.112], [9.461, 5.664, 23.642], [3.986, 0.558, 22.268], [4.188, 5.646, 24.153], [0.662, 8.68, 15.693], [2.862, 0.754, 23.915], [2.648, 3.628, 16.32], [2.265, 5.364, 15.582], [7.171, -0.215, 18.77], [6.932, 5.545, 16.189], [8.81, 1.645, 15.494], [4.762, 8.082, 10.876], [10.198, 5.851, 13.832], [9.813, 8.717, 12.316], [5.975, 6.646, 14.242], [2.323, 8.31, 11.915], [4.288, 0.371, 18.252], [0.957, 0.077, 11.73], [8.173, 0.336, 20.336], [9.508, 5.205, 15.531], [3.763, 10.147, 14.242], [7.242, 1.898, 17.368], [5.258, 4.617, 16.516], [0.318, 7.012, 18.829], [0.161, 3.095, 16.353], [1.516, 6.964, 16.49], [10.606, -0.156, 14.554], [6.867, 2.019, 9.036], [6.986, 2.988, 12.244], [8.722, 3.881, 17.573], [5.51, 9.088, 13.994]]}, "run_times": ["melt and quench of 2 cells with the learned potential PET-MAD, 64 runs (168 atoms): 3,238 to 5,884 s each on 4 vCPUs (AMD EPYC, Intel Xeon).", "r²SCAN relaxation, 128 runs (168 atoms): 125 to 979 s each on 16 vCPUs (AMD EPYC, Intel Xeon).", "HSE06 single point, 4 runs (168 atoms): 448 to 914 s each on 16 vCPUs (AMD EPYC, Intel Xeon)."]}